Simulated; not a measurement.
{"formula": "AgCdInS3", "space_group": "Cm", "property": "point defect", "of": {"defect": "In on Cd's site"}, "method": {"name": "DD-RSH-CAM supercell at one k-point, with the atoms held where r²SCAN+rVV10 left them after a search in PBEsol, and corrected for its size", "program": "VASP 6.6.1, with our DFT code for the band gap and the permittivities, and pydefect 0.10.1 for the correction"}, "notes": ["Charges from +1 to −1 were calculated, in a supercell of 48 atoms whose images lie 10.0 Å apart. There, at one mean-value k-point, away from Γ, VASP relaxed ten defect structures with PBEsol, and then, with r²SCAN+rVV10, the best at each charge that the defect held. A relaxation stops, often at its first step in the second functional, once it is predicted to gain under 4 meV more in the first or 8 meV in the second, and that gain is counted. One that runs out of steps may have up to 50 meV left. The size correction (after Kumagai and Oba) uses a static permittivity of 9.2 to 10.3 by axis.", "Only the nearest neighbours are listed, so longer bonds may be left out.", "A shallow level's depth isn't the hybrid's own, since the model takes its mass and permittivity from the study in r²SCAN.", "The remaining notes are on the crystal's structure and ground state.", "r²SCAN+rVV10 puts Cu's and Ag's filled d levels too high, so such a compound's gap is typically 0.6 to 1.1 eV too narrow, and can close."], "structure": {"cell": {"a": 13.647, "b": 4.076, "c": 5.87, "beta": 115.59}, "sites": [["Ag", "2a", 0, 0, 0], ["Cd", "2a", 0.3358, 0, 0.3373], ["In", "2a", 0.6627, 0, 0.6511], ["S", "2a", 0.167, 0, 0.9073], ["S", "2a", 0.5004, 0, 0.2547], ["S", "2a", 0.829, 0, 0.5848]], "relaxed_in": "r²SCAN+rVV10", "starting_structure": "a calculated one, made by putting other elements into a structure from the Materials Project or the Crystallography Open Database and relaxing it with the learned potential PET-OMat"}, "values": {"host_band_gap_eV": 1.72, "stable_charges": [1, 0], "transition_levels": [{"charges": "+1/0", "above_valence_band_eV": 1.7, "below_conduction_band_eV": 0.02, "kind": "shallow donor"}]}, "ground_state": {"method": "r²SCAN+rVV10", "program": "our DFT code", "energy_above_hull_meV_per_atom": 20, "magnetic_order": "none"}, "notes_on_the_results": {"notes": ["VASP then ran DD-RSH-CAM on three of the defect's structures and on the perfect cell, with the atoms held. Those are the states that were stable in r²SCAN or might become so, and the hybrid hasn't tested any other charge. The valence-band top is the perfect cell's highest level, moved by r²SCAN's step from its k-point to the true top, and the gap of 1.7 eV is DD-RSH-CAM's by our DFT code. DD-RSH-CAM's share of exact exchange falls from 100% at short range to 16% at long range, which is the inverse of the crystal's electronic permittivity, and is half way between at 0.4 Å.", "As the Fermi level rises through the gap, the defect's charge goes from +1 to 0. (+1/0) is shallow: no deeper state of its electron was found, and a hydrogen-like model with a calculated band mass of 0.15 free-electron masses binds it by roughly 0.022 eV. No negative state was found to be stable in the gap.", "Counting from the valence-band top, the study from r²SCAN+rVV10's energies, in HSE06's gap of 1.3 eV, has (+1/0) shallow, about 0.022 eV from the conduction-band bottom by a hydrogen-like model.", "At a charge of +1, it has 4 S at 2.44 to 2.51 Å, where Cd had 4 S at 2.49 to 2.58 Å."], "on_the_method": {"known_error": "This sort of defect wasn't checked systematically, but donors' levels deeper than 0.1 eV were 0.4 eV from measured ones on average, and anion vacancies' 0.2 eV."}}, "run_times": {"this_property": ["Our DFT code, r²SCAN DFPT permittivity and Born charges with their ground state (6 atoms, 243 k-points, further k-points of its own for the field's response): 4.7 min on 4 vCPUs (Intel Xeon Platinum 8488C).", "Our DFT code, RPA@r²SCAN dielectric matrix at one q-point with its ground state (6 atoms, 6 k-points, 1,322 empty bands, 150 eV screening cutoff): 27 s on 16 vCPUs (AMD EPYC).", "Our DFT code, DD-RSH-CAM single point (6 atoms, 135 k-points): 92 s on 16 vCPUs (AMD EPYC).", "Our DFT code, DD-RSH-CAM's screened stand-in single point with band energies (6 atoms, 135 k-points, bands at 1 k-point): 2.3 min on 16 vCPUs (Intel Xeon).", "Our DFT code, r²SCAN single point, 2 runs (6 atoms): 6 s (64 k-points) and 18 s (243 k-points) on 4 vCPUs (Intel Xeon).", "Our DFT code, r²SCAN single point with band energies, 2 runs (6 atoms, 144 k-points): 10 s (bands at 10 k-points) and 29 s (bands at 283 k-points) on 4 vCPUs (Intel Xeon).", "Our DFT code, HSE06 single point with band energies (6 atoms, 135 k-points, bands at 1 k-point): 2.4 min on 16 vCPUs (Intel Xeon).", "Our DFT code, r²SCAN single point with band energies (6 atoms, 135 k-points, bands at 4 k-points): 5 s on 4 vCPUs (Intel Xeon 6975P-C).", "Our DFT code, r²SCAN DFPT Γ-point phonons, permittivity and Born charges with their ground state (6 atoms, 243 k-points, further k-points of its own for the field's response): 7 s on one H100 GPU.", "pydefect, finite-size charge corrections, 15 runs: 2 to 3 s each on 4 vCPUs (AMD EPYC), summing to 41 s.", "Its runs, timed or not, include those on the perfect crystal, and the semilocal search for the defect's structures."]}}